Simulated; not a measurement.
{"formula": "BaAu5", "space_group": "P6/mmm", "property": "plasma frequency and Fermi velocity", "method": {"name": "r²SCAN", "program": "The DFT code and BoltzTraP2 26.3.1", "known_error": "In our tests on 28 metals, its plasma frequencies missed the measured ones by 13% in the median and were mostly too high, most of all in the magnets Fe and FeSn, at 1.7 and 2.6 times the measured."}, "notes": ["BoltzTraP2 interpolated the bands from 780 irreducible k-points. The sums over the Fermi surface are at 300 K, without spin–orbit coupling. The plasma frequency is Drude's, unscreened. All electrons are taken to have one mean free path λ, which isn't calculated. Correlations that make electrons heavier are left out."], "structure": {"cell": {"a": 5.829, "c": 4.537}, "sites": [["Ba", "1a", 0, 0, 0], ["Au", "2c", "1/3", "2/3", 0], ["Au", "3g", 0.5, 0, 0.5]], "relaxed_in": "r²SCAN", "starting_structure": "a measured one from the Crystallography Open Database"}, "values": {"plasma_frequency_eV": 5.55, "rms_fermi_velocity_1e5_m_per_s": 7.21, "resistivity_times_mean_free_path_1e-16_ohm_m2": 13.5, "lowest_plasma_frequency_eV": 4.55, "highest_plasma_frequency_eV": 7.15, "resistivity_times_mean_free_path_along_best_axis_1e-16_ohm_m2": 9.18, "resistivity_times_mean_free_path_along_worst_axis_1e-16_ohm_m2": 17.6}, "ground_state": {"method": "r²SCAN", "program": "dft", "energy_above_hull_meV_per_atom": 0, "magnetic_order": "none"}, "notes_on_the_results": {"notes": ["The plasma frequency is 4.55 eV in the ab plane and 7.15 along c, with a root mean square of 5.55.", "The resistivity times λ is 17.6 × 10⁻¹⁶ Ω m² in the ab plane and 9.18 along c, with a harmonic mean of 13.5."]}, "run_times": {"this_property": ["r²SCAN single point with band energies, 2 runs (6 atoms, 441 k-points): 7 s (bands at 60 k-points) and 10 s (bands at 128 k-points) on 4 vCPUs (AMD EPYC).", "r²SCAN single point with band energies, 5 runs (6 atoms, 441 k-points): from 6 s to 19 s (both of those: bands at 320 k-points) on 16 vCPUs (AMD EPYC), summing to 53 s.", "BoltzTraP2, band interpolation and Boltzmann transport, 4 runs (6 atoms, 3 bands): from 8 s (330 irreducible k-points) to 11 s (780 irreducible k-points) on 4 vCPUs (AMD EPYC), summing to 37 s.", "Together these used 18 vCPU-minutes."]}}